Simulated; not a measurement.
{"formula": "CaInNpCl6", "space_group": "P-31c", "property": "Mössbauer parameters", "of": {"nucleus": "237Np"}, "method": {"name": "r²SCAN", "program": "dft", "known_error": "In our tests its isomer shifts missed 6 measured ones by 6 mm/s on average, of a range of 92."}, "notes": ["The parameters are for atoms at rest. They are calculated with harder PAW data than usual. Velocities are for the γ ray of 59.54 keV. They are calculated without the U, on the structure and in the magnetic order that r²SCAN+U gave. The coupling is eQVzz, for the ground level's tabulated quadrupole moment Q of +3886 mb (Stone, IAEA, INDC(NDS)-0833, 2021).", "The isomer shift is against NpAl₂, from the density at the nucleus by a straight line that is fitted to the measured shifts of 6 sites. So few sites, of which only one is in a metal, make the known error itself unsure. The one of Np(VI) was missed by 16 mm/s when it was left out of the fit. We haven't compared this nucleus's calculated couplings with measured ones.", "Spin–orbit coupling is left out, which can move the gradients at and beside In and Np. In our tests it moved some heavy elements' by next to nothing, and Bi's in Bi₂Se₃ by over half.", "The gradients are those of the magnetic state, whose order, uneven filling of the orbitals or slight distortion can give a site a gradient or an asymmetry that the structure's symmetry forbids.", "The remaining notes are on the crystal's structure and ground state.", "The ground state's moments on neptunium are the spins alone, without the orbital moments that spin–orbit coupling brings. The real moments on neptunium, and their order, may be quite different, or they may vanish.", "With spin–orbit coupling a gap in r²SCAN+U is usually too narrow, so it needn't be nearer the real one than the gap without.", "r²SCAN+U can choose the wrong magnetic order, or give one to a crystal that really has none."], "caution": "The crystal's structure or ground state is in some doubt; see the notes after the results.", "structure": {"cell": {"a": 7.26, "c": 13.132}, "sites": [["Ca", "2c", "1/3", "2/3", 0.25], ["In", "2b", 0, 0, 0], ["Np", "2d", "2/3", "1/3", 0.25], ["Cl", "12i", -0.0027, 0.3656, 0.6357]], "relaxed_in": "r²SCAN+U (U = 1 eV on Np)", "starting_structure": "a calculated one from the Alexandria database"}, "values": {"sites": {"Np": {"isomer_shift_mm_per_s": 29, "quadrupole_coupling_mm_per_s": null}}}, "ground_state": {"method": "r²SCAN+U", "program": "dft", "energy_above_hull_meV_per_atom": 52, "magnetic_order": "ferromagnetic", "kind_of_order_is_decided_in_this_method": false}, "notes_on_the_results": {"notes": ["At Np the calculation gives a quadrupole coupling eQVzz of +25.88 mm/s, from Vzz = +13.2 along c and η = 0, with Vzz in 10²¹ V/m².", "No quadrupole coupling is given as a value, since the f shell may be partly filled, and this calculation can't be relied on for which of its orbitals are filled.", "No hyperfine field is given, since at Np it usually comes mostly from the 5f electrons' orbital moment, which needs spin–orbit coupling.", "The remaining notes are on the crystal's structure and ground state.", "The magnetic order is undecided, since the lowest states are too close to rank with confidence. The spins lie 7.3 Å or more apart and hardly couple, so they would be paramagnetic at all but the lowest temperatures.", "The electrons with a U may settle in several states, and this is the lowest that a search found in this cell."]}, "run_times": {"this_property": ["r²SCAN single point (18 atoms, 32 k-points, spin-polarised): 51 s on 4 vCPUs (Intel Xeon).", "r²SCAN single point (18 atoms, 75 k-points, spin-polarised): 29 s on 16 vCPUs (Intel Xeon).", "r²SCAN single point with electric field gradients (18 atoms, 75 k-points, spin-polarised, 800 eV cutoff): 94 s on 16 vCPUs (Intel Xeon).", "Together these used 36 vCPU-minutes."]}}